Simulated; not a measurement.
{"formula": "Ba4Sr3Zn", "space_group": "P4/mmm", "property": "Bader charges", "method": {"name": "r²SCAN, with Bader's analysis of the density", "program": "our DFT code", "known_error": "In our tests on over 100 crystals, our DFT code's and VASP's mean charges of an element differed by 0.01 e in the median, and by about 0.3 e at most, in perchlorates, where our DFT code's match a calculation with all the electrons."}, "notes": ["Sites are numbered by element in the order of the structure's list, and are given only where an element's atoms differ by 0.05 e or more.", "A Bader charge is not an oxidation state: in a salt it's usually smaller, and in an alloy it also counts how the atoms share the space.", "Our own script averages the atoms' charges, and gives any maximum of the density on a bond between two like atoms of a non-metal or metalloid to those atoms.", "The remaining notes are on the crystal's structure and ground state.", "r²SCAN can give a metal moments that are too large, or that the real one lacks, and can choose the wrong order."], "caution": "Some of these results are doubtful; see the notes after them.", "structure": {"cell": {"a": 4.205, "c": 24.578}, "sites": [["Ba", "2g", 0, 0, 0.1399], ["Ba", "2g", 0, 0, 0.4223], ["Sr", "1c", 0.5, 0.5, 0], ["Sr", "2h", 0.5, 0.5, 0.2782], ["Zn", "1d", 0.5, 0.5, 0.5]], "relaxed_in": "r²SCAN", "starting_structure": "a calculated one from the Alexandria database"}, "values": {"mean_charges_e": null}, "ground_state": {"method": "r²SCAN", "program": "our DFT code", "energy_above_hull_meV_per_atom": 7, "magnetic_order": "ferromagnetic", "kind_of_order_is_decided_in_this_method": false}, "notes_on_the_results": {"notes": ["A run for this analysis departs from the ground state's: the energy differs by over 25 meV per atom and a moment differs by 0.33 μB. So one of the two isn't converged, or they are in different states. For that reason its figures, which follow, don't count as the crystal's values.", "Bader charges, in e, as each element's mean: Ba +0.60, Sr −0.31 and Zn −1.47.", "Where an element's atoms differ, their charges by site are: Ba1 +0.37 and Ba2 +0.83.", "The atoms' regions have mean volumes, in Å³, of: Ba 46.8, Sr 67.3 and Zn 45.6.", "The remaining notes are on the crystal's structure and ground state.", "The magnetic order is undecided, since a rougher run with opposed spins, which are slight within the atomic spheres, ended near or below parallel spins and wasn't followed up."]}, "run_times": {"this_property": ["Our DFT code, r²SCAN single point with Bader charges, 2 runs (8 atoms, 196 k-points, spin-polarised): 4.3 to 4.4 min each on 4 vCPUs (AMD EPYC)."]}}